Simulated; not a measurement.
{"formula": "AlRhNpO6", "space_group": "P4_2nm", "property": "relaxed structure and formation energy", "method": {"name": "r²SCAN+U (U = 1 eV on Np)", "program": "dft", "known_error": "On 18 oxides and halides of Np and Pu in our tests, each left out of the fit of its elements' energies, it missed measured formation enthalpies by 0.04 eV per atom on average, but, partly against estimated enthalpies, it put some halides 0.05 to 0.27 too low."}, "notes": ["A learned potential took the relaxation's first steps, and DFT finished it. No distortion of lower symmetry was looked for, except any that an order of spins or orbitals brings, so the crystal may be unstable against one.", "The values with spin–orbit coupling rest on a further run, with no atom moved and the spins started along c. All the others leave it out.", "The hull is built from a list of measured and predicted phases of these elements, in the same method. Most of those were relaxed by a learned potential and then loosely by DFT, which in a few left the potential's cell as it was.", "The energies of the metals with a U, and of O₂, F₂ and Cl₂, each have a shift that is fitted to measured formation enthalpies.", "A label such as O1 counts that element's sites, in the structure's order.", "The formation energy is relative to fcc Al, fcc Rh, Np's fitted energy and O₂'s fitted energy.", "Our list of phases has no other structure of this formula, so none was compared.", "The moments on neptunium are the spins alone, without the orbital moment, which opposes the spin and is usually as large or larger. The real moments on neptunium, and their order, may be quite different, or they may vanish.", "Neptunium has no stable isotope, so this crystal is radioactive.", "Its gap is called direct or indirect in the zone of the magnetic cell, which is twice as large as the crystal's primitive cell and folds its bands.", "The formation energy isn't corrected for spin–orbit coupling.", "In our tests on NpO₂ and PuO₂, the gap in r²SCAN+U was 0.9 to 1.4 eV too narrow (against the measured gaps in McCleskey et al., J. Appl. Phys. 113, 013515, 2013).", "r²SCAN+U can choose the wrong magnetic order, or give one to a crystal that really has none."], "caution": "Some of these results are doubtful; see the notes after them.", "structure": {"cell": {"a": 4.672, "c": 9.162}, "sites": [["Al", "2a", 0, 0, 0], ["Rh", "2a", 0, 0, 0.3336], ["Np", "2a", 0, 0, 0.6641], ["O", "4c", 0.1837, 0.1837, 0.158], ["O", "4c", 0.1932, 0.1932, 0.8424], ["O", "4c", 0.2084, 0.2084, 0.4967]], "relaxed_in": "r²SCAN+U (U = 1 eV on Np)", "before_relaxation": {"source": "a calculated one from the Alexandria database", "space_group": "P4_2nm", "cell": {"a": 4.724, "c": 9.228}, "sites": [["Al", "2a", 0, 0, 0], ["Rh", "2a", 0, 0, 0.3337], ["Np", "2a", 0, 0, 0.6637], ["O", "4c", 0.1844, 0.1844, 0.1577], ["O", "4c", 0.1925, 0.1925, 0.8418], ["O", "4c", 0.2088, 0.2088, 0.4973]]}}, "values": {"formation_energy_eV_per_atom": -2.483, "energy_above_hull_meV_per_atom": 69, "band_gap_eV": 1.09, "gap_is_direct": true, "least_direct_gap_eV": 1.09, "density_g_per_cm3": 7.69, "volume_Å3_per_atom": 11.11, "magnetic_order": "antiferromagnetic", "kind_of_order_is_decided_in_this_method": true, "net_moment_μB_per_formula_unit": 0.0, "band_gap_with_spin_orbit_eV": 1.11, "dimensions_of_bonding": 3, "is_polar": true, "nearest_neighbours_Å": {"Al–O": 1.89, "Rh–O": 2.02, "Np–O": 2.06}, "neighbours": {"Al": "6 O (2 at 1.89 and 4 at 1.93 Å) [AlO₆ octahedron, angles 80 to 99°]", "Rh": "6 O (2 at 2.02 and 4 at 2.03 Å) [RhO₆ octahedron, angles 74 to 100°]", "Np": "6 O (2 at 2.06, 2 at 2.07 and 2 at 2.09 Å) [NpO₆ octahedron, angles 76 to 100°]", "O1": "1 Al at 1.89 Å, 1 Rh at 2.02 Å and 1 Np at 2.09 Å", "O2": "1 Al at 1.93 Å, 1 Rh at 2.03 Å and 1 Np at 2.07 Å", "O3": "1 Al at 1.93 Å, 1 Rh at 2.03 Å and 1 Np at 2.06 Å"}, "shortest_distances_of_other_pairs_Å": {"Rh–Np": 3.03, "Al–Rh": 3.06, "Al–Np": 3.08}, "lowest_mixture_of_other_formulas": [{"formula": "Np2O5", "space_group": "C2/c", "share_of_atoms": 0.389, "formation_energy_eV_per_atom": -3.232, "structure_is_from": "the Materials Project"}, {"formula": "RhO2", "space_group": "P4_2/mnm", "share_of_atoms": 0.333, "formation_energy_eV_per_atom": -1.055, "structure_is_from": "the Materials Project"}, {"formula": "Al2O3", "space_group": "R-3c", "share_of_atoms": 0.278, "formation_energy_eV_per_atom": -3.397, "structure_is_from": "the Materials Project"}], "energy_above_that_mixture_meV_per_atom": 69}, "notes_on_the_results": {"notes": ["Through its 6 O, Al shares edges with 1 Rh and 1 Np, and corners with 4 Rh and 4 Np. Through its 6 O, Rh shares edges with 1 Al and 1 Np, and corners with 4 Al and 4 Np. Through its 6 O, Np shares edges with 1 Al and 1 Rh, and corners with 4 Al and 4 Rh.", "Occupations of the f shells' natural orbitals, out of 1 for each spin, with U = 1 eV on Np: Np, majority 1.00, 0.41, 0.37, 0.34, 0.19, 0.12, 0.09 and minority 0.26 × 2, 0.25, 0.17, 0.11, 0.08, 0.01. These 5f orbitals are found without spin–orbit coupling, which would mix them, so the real states are combinations of them.", "The electrons with a U may settle in several states, and this is the lowest that a search found in this cell."]}, "run_times": {"relaxation_and_ground_state": ["The learned potential PET-OMat, first guess at the structure, which DFT may not use (18 atoms): 7 s on 4 vCPUs (AMD EPYC).", "r²SCAN+U single point, 15 runs: from 10 s (18 atoms, 36 k-points, light settings) to 2.5 min (18 atoms, 192 k-points, spin-polarised) on 4 vCPUs (Intel Xeon), summing to 16 min.", "r²SCAN+U single point, 4 runs (spin-polarised): from 40 s (36 atoms, 32 k-points, light settings) to 1.9 min (36 atoms, 96 k-points) on 16 vCPUs (Intel Xeon), summing to 4.2 min.", "r²SCAN+U search for the lowest filling of the orbitals, 2 runs (spin-polarised, light settings): 43 s (18 atoms, 18 k-points) and 47 s (36 atoms, 12 k-points) on 4 vCPUs (Intel Xeon).", "r²SCAN+U relaxation (18 atoms, 75 k-points, spin-polarised, 7 steps): 86 s on 16 vCPUs (Intel Xeon).", "r²SCAN+U single point with band energies, 3 runs (36 atoms, spin-polarised): from 66 s (24 k-points, bands at 11 k-points) to 4.7 min (96 k-points, bands at 72 k-points) on 16 vCPUs (Intel Xeon), summing to 8.7 min.", "r²SCAN+U+SOC single point with band energies (36 atoms, 24 k-points, bands at 11 k-points): 9.1 min on 16 vCPUs (Intel Xeon).", "Together these used 7.4 vCPU-hours."]}}